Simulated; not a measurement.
{"formula": "CdV2O6", "space_group": "C2/m", "property": "band gap", "method": {"name": "HSE06, without phonons or spin–orbit coupling, but for the values that name the coupling", "program": "dft"}, "notes": ["Coordinates of k are in the reciprocal axes of the conventional cell."], "values": {"band_gap_eV": 4.15, "gap_type": "direct", "valence_top_at": "zone-boundary point k = (0.5, 0.5, 0)", "conduction_bottom_at": "zone-boundary point k = (0.5, 0.5, 0)", "least_direct_gap_eV": 4.15, "band_gap_with_spin_orbit_eV": 4.14}, "structure": {"cell": {"a": 9.895, "b": 3.593, "c": 7.074, "beta": 102.87}, "sites": [["Cd", "2a", 0, 0, 0], ["V", "4i", 0.2346, 0, 0.674], ["O", "4i", 0.0844, 0, 0.7325], ["O", "4i", 0.2477, 0, 0.3963], ["O", "4i", 0.3605, 0, 0.8777]], "relaxed_in": "r²SCAN", "starting_structure": "a calculated one from the Materials Project"}, "ground_state": {"method": "r²SCAN", "program": "dft", "energy_above_hull_meV_per_atom": 0, "band_gap_eV": 2.93, "magnetic_order": "none"}, "notes_on_the_results": {"notes": ["The gap with spin–orbit coupling is HSE06's, less the 0.01 eV that the coupling takes from the gap in r²SCAN on this structure."], "on_the_method": {"known_error": "In our tests on 35 oxides of early transition metals to which it gave over 4 eV, HSE06's gap was always wider than the measured one, mostly an edge of absorption, by 1.0 eV on average."}}, "run_times": {"this_property": ["HSE06 single point with band energies (9 atoms, 100 k-points, bands at 5 k-points): 21 s on 16 vCPUs (AMD EPYC).", "r²SCAN+SOC single point with band energies (9 atoms, 100 k-points, with a search for the band edges over many further k-points): 11 s on 16 vCPUs (AMD EPYC).", "Together these used 8.5 vCPU-minutes.", "Of these, the runs added for a study of the band edges with spin–orbit coupling (methods run: r²SCAN+SOC) used 2.9 vCPU-minutes.", "A calculation may also rest on runs that weren't added for it."]}}